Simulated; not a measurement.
{"formula": "Pb2Ti3O8", "space_group": "C2/m", "property": "a calculation that gave no result", "of": {"calculation": "a search for hops in a learned potential", "settings": {"ion": "O", "by": "interstitial"}}, "method": {"name": "a search for hops in a learned potential, for the crystal as relaxed in r²SCAN+rVV10", "program": "UPET 0.3.1, and the DFT code"}, "notes": ["The remaining notes are on the crystal's structure and ground state.", "The gap in r²SCAN+rVV10 is typically 20 to 30% too narrow, by our tests."], "structure": {"cell": {"a": 12.214, "b": 5.999, "c": 5.133, "beta": 109.71}, "sites": [["Pb", "4i", 0.2933, 0, 0.8368], ["Ti", "2a", 0, 0, 0], ["Ti", "4h", 0, 0.2591, 0.5], ["O", "4i", 0.0874, 0, 0.3974], ["O", "4i", 0.4022, 0, 0.5365], ["O", "8j", 0.0905, 0.2273, 0.8908]], "relaxed_in": "r²SCAN+rVV10", "starting_structure": "a calculated one, made by putting other elements into a structure from the Materials Project or the Crystallography Open Database and relaxing it with the learned potential PET-OMat"}, "ground_state": {"method": "r²SCAN+rVV10", "program": "dft", "energy_above_hull_meV_per_atom": 39, "magnetic_order": "none"}, "notes_on_the_results": {"notes": ["No barrier is given for interstitial O, since the learned potential PET-MAD lets the extra O bond to another, as a neutral atom would and an ion wouldn't, so it may have missed the ion's own hops. So DFT had no sound path to calculate. The search ran in the learned potential PET-MAD, in a supercell of 78 atoms that repeats every 10.3 Å, with the crystal's lattice held. The interstitial and its saddles were then relaxed again in a cell of 312 atoms (16.3 Å), whose energies are given. The potential has no notion of charge. The interstitial can rest in several forms. Form A is a pair of O atoms 1.46 Å apart that share one O1 site. Form B, which is 0.05 eV higher, is at (0.29, 0.00, 0.36), with 1 O at 1.46 Å. Form C, which is 0.22 eV higher, is at (0.68, 0.50, 0.31), with 1 Ti at 2.02 Å and 1 O at 1.45 Å. Form D, which is 0.34 eV higher, is at (0.56, 0.00, 0.31), with 2 Ti at 2.07 Å and 1 O at 1.45 Å. Energies are counted from the interstitial's lowest form. The interstitial's lowest hops are one from form A to form B, in which 2 atoms move, but not in step, by 2.64 and 0.90 Å, with its saddle at 0.23 eV; one from form B to form D, in which 2 atoms move together, by 1.38 and 0.78 Å, at 0.34 eV; one from form A to form B, in which 3 atoms move together, by 2.80, 2.63 and 0.91 Å, at 0.43 eV (1.13 in the smaller cell); one from form A to form C, in which the interstitial only turns in place, 2 atoms moving by 1.08 and 0.91 Å, at 0.57 eV; one from form B to form C, in which 2 atoms move together, by 3.33 and 1.38 Å, at 0.58 eV. Of 40 candidate hops, 14 were followed to a saddle. The search dropped 2 of the 40 beforehand, for lying over about 5 eV halfway or for sliding to another resting place. As the potential relaxes them, without DFT, the hops that it followed to a saddle cross the crystal along b at 0.23 eV. That figure doesn't count as a value. Every barrier, place, length and energy here, but the perfect crystal's, comes from structures that the learned potential relaxed and DFT didn't. In the supercell the potential has 0.22 eV for the saddle that limits its own easiest path, and on the same structures, with no atom moved, a second potential, PET-OMat, has 0.29 eV."]}, "run_times": {"this_calculation": ["The learned potential PET-MAD, relaxations and nudged elastic bands for an interstitial's hops, then single points of the smaller cell in PET-OMat (79 atoms, at least 14 paths, minima and saddles relaxed again with 313 atoms): 4.3 h on 16 vCPUs (AMD EPYC)."]}}